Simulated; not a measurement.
{"formula": "Ba2Co(AsO4)2", "space_group": "P-1", "property": "band gap", "method": {"name": "HSE06, without phonons or spin–orbit coupling", "program": "dft", "known_error": "In our tests on 44 magnetic insulators of 3d metals, HSE06 missed the measured gap, mostly an edge of absorption, by 0.7 eV on average, and was usually too wide."}, "notes": ["Whether the gap is direct is judged in the zone of the magnetic cell, which is twice as large as the crystal's primitive cell and folds its bands.", "Excitations within a partly filled d shell can absorb light far below this gap.", "The remaining notes are on the crystal's structure and ground state.", "r²SCAN+U can choose the wrong magnetic order, or give one to a crystal that really has none."], "caution": "The crystal's structure or ground state is in some doubt; see the notes after the results.", "structure": {"cell": {"a": 4.861, "b": 5.601, "c": 7.959, "alpha": 92.07, "beta": 85.92, "gamma": 82.98}, "sites": [["Ba", "2i", 0.2026, 0.3933, 0.7264], ["Co", "1a", 0, 0, 0], ["As", "2i", 0.3593, 0.1503, 0.2229], ["O", "2i", 0.2038, 0.2891, 0.0597], ["O", "2i", 0.2548, 0.8726, 0.2163], ["O", "2i", 0.2625, 0.3307, 0.3955], ["O", "2i", 0.2888, 0.8769, 0.8018]], "relaxed_in": "r²SCAN+U (U = 2.3 eV on Co)", "starting_structure": "a calculated one from the Open Quantum Materials Database"}, "values": {"band_gap_eV": 4.7, "gap_type": "indirect, but nearly direct", "least_direct_gap_eV": 4.73, "sizes_of_the_largest_moments_within_atomic_spheres_μB": {"Co": 2.61}}, "ground_state": {"method": "r²SCAN+U", "program": "dft", "energy_above_hull_meV_per_atom": 37, "band_gap_eV": 3.68, "magnetic_order": "antiferromagnetic"}, "notes_on_the_results": {"notes": ["The remaining notes are on the crystal's structure and ground state.", "The crystal's relaxation moved far from the starting structure."]}, "run_times": {"this_property": ["HSE06 single point with band energies (26 atoms, 12 k-points, bands at 5 k-points, spin-polarised): 96 s on 16 vCPUs (AMD EPYC)."]}}